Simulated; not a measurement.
{"subject": "Diffusion of one W adatom on Cu(100) with Ge in a quarter of its top layer", "series": ["Adatoms on Cu(100) with Ge in a quarter of its top layer, in which the adatom changes", "W adatoms on Cu(100), with a solute in a quarter of its top layer, in which the solute changes"], "substrate": "The cell has Cu₇₆Ge₄ and one adatom, in 10.07 × 10.07 Å at 90°, and is 22.6 Å high. It was cut from the fcc crystal (a = 3.561 Å in r²SCAN+rVV10), with close-packed rows along x, and its lowest 32 atoms are held. The added element's arrangement is a chosen model, p(2×2), and wasn't compared with others, such as mixed, clustered or misfitted ones. The clean slab was relaxed in each semilocal method, also from one random shake, which found nothing lower by over 0.02 eV. No other reconstruction was tried, whatever the real face does.", "method": {"r²SCAN+rVV10": "Plane-wave PAW in the DFT code, with a cutoff of 450 eV (the middle of a smooth one), 3 × 3 k-points centred on Γ, Gaussian smearing of 0.15 eV extrapolated to zero, and a dipole correction. Spin is collinear, with a free moment. Each site and saddle is converged to 0.03 eV/Å on DFT's own forces, and each saddle's DFT curvature along its path is negative or nearly zero, unless a doubt says otherwise. Forces had an SCF tolerance of 1e-6 eV an atom, which is looser than the default. Each energy had the default, and the program's search for lower electronic states.", "PBEsol": "Converged in the same way at its own lattice constant (+0.1%), with a cutoff of 420 eV. r²SCAN+rVV10's points didn't give its barriers, so it had a search of its own, from those paths.", "RPBE": "Converged in the same way at its own lattice constant (+3.2%), with a cutoff of 420 eV. r²SCAN+rVV10's points didn't give its barriers, so it had a search of its own, from those paths.", "search": "The learned potential PET-MAD-S v1.6.0 and then PET-OMat-S v1.0.0, corrected to this case's 35 r²SCAN+rVV10 points, proposed the structures. From 9 unlike places it found 1 site and traced 4 paths between sites, and 4 exchanges with one surface atom, of which DFT followed the lowest if it came within about 0.6 eV of the hops. Every energy here is DFT's, but which sites a saddle joins, and the stability of each point in other directions, rest on that corrected potential.", "left_out": "The energies have no zero-point or thermal part, and no spin–orbit coupling. The cell is neutral, and the surface has no defects but those named."}, "known_errors": ["No measurement on a strained, capped, alloyed or partly covered metal was compared. Against 87 measured barriers on flat faces, mostly of metals, r²SCAN+rVV10's median error is 26% (0.08 eV), more often too high than too low, which misses our mark of 20%. Between cases that share an adatom or a substrate and differ by over 0.1 eV, it has the right order in 169 of 186 pairs, with a mean error of 47% of the mean difference. The measurements have errors too, and those of different laboratories sometimes differ severalfold. On the 67 that all three have, the median errors are 25% in r²SCAN+rVV10, 26% in PBEsol and 19% in RPBE.", "Against 26 measured adsorption energies of metal atoms, nearly all on metals, r²SCAN+rVV10's median error is 26% (0.53 eV; always guessing the measured median gives 15%), and it binds too strongly in 21. That misses our mark of 10%.", "A harder search from other starts, begun on another potential, was made for 24 random cases of this sort. It changed none of 31 barriers by over 0.03 eV, and 2 more had a value in only one of the searches. Rearranged structures are only met by chance, and it met one over 0.1 eV below the usual search's lowest in 1 of those cases. In one its lowest site was 1.6 eV (20%) higher.", "In 15 random cases on flat metals, two more layers with a finer k-mesh and more vacuum changed barriers by a mean of 0.01 eV (2% of their mean size) and at most 0.03 eV, and adsorption energies by a mean of 0.04 eV (1% or less of their mean size) and at most 0.14 eV. In 1 case the larger cell gave no barrier. In one more the two cells' lowest sites were unlike structures, 2.8 eV apart.", "In 11 random cases on flat metals, a wider cell changed barriers by a mean of 0.01 eV (3% of their mean size) and at most 0.07 eV, and adsorption energies by a mean of 0.04 eV (1% of their mean size) and at most 0.11 eV. In one more the two cells' lowest sites were unlike structures, 1.1 eV apart."], "meanings": "An adsorption energy is from the clean slab and the free atom, and is negative where the atom binds. A barrier for hopping is the highest saddle on the lowest route that was found from the adatom's lowest site to a copy of it, less that site's energy. A structure counts as rearranged, and not as a site, if an atom of the slab has left its place, or if the adatom lies over 2 Å below where it would touch the slab from above (by covalent radii). In an exchange the adatom takes a surface atom's place, and that atom becomes the adatom. Its barrier also counts from the lowest site.", "doubts": ["Some of these results are doubtful; see the notes after them."], "energies_eV": {"barrier for hopping, in the easiest direction": {"r²SCAN+rVV10": 0.743, "RPBE": 0.607}, "barrier for exchange with a surface atom": {"r²SCAN+rVV10": 0.19, "PBEsol": 0.08, "RPBE": 0.075}, "adsorption energy": {"r²SCAN+rVV10": -3.336, "PBEsol": -4.03, "RPBE": -2.915}, "energy after an exchange, from the adatom's lowest site": {"r²SCAN+rVV10": -2.202}, "adsorption energy in the rearranged structure": {"r²SCAN+rVV10": -5.879}}, "not_found": ["PBEsol has no barrier for hopping in the easiest direction, as it didn't converge on a saddle at the top of the path."], "agreement_between_methods": ["The barrier for hopping spans 0.136 eV among these 2 methods, or 20% of their mean size.", "The adsorption energy spans 1.115 eV among these 3 methods, or 33% of their mean size.", "Of the easiest hop and exchange, exchange is lower in r²SCAN+rVV10 and RPBE.", "They agree on the sign of each energy that more than one of them gives."], "routes_in_r²SCAN+rVV10": {"barrier for hopping, in the easiest direction": "Routes of this height span the whole plane. On the corrected potential one of them has 2 moves, of 2.5 and 2.5 Å, and advances by (0.0, 5.0) Å.", "barrier for exchange with a surface atom": "On the corrected potential the Ge atom that is pushed out ends 3.5 Å from where the adatom was."}, "sites_and_saddles_in_r²SCAN+rVV10": {"lowest site": {"place": "a fourfold hollow", "nearest_neighbours_A": "1 Ge at 2.47, 1 Cu at 2.53, 2 Cu at 2.54", "height_over_the_clean_slab's_outermost_atom_A": 1.6, "most_displaced_atom_of_the_slab": "Ge, by 0.16 Å", "adatom's_Bader_charge_e": 0.27, "adatom's_Hirshfeld_moment_muB": 3.16, "cell's_moment_muB": 3.95, "change_in_the_work_function_eV": -0.36, "atoms_around_the_adatom_A": "W 0.00 0.00 0.00; Ge 1.36 1.36 -1.55; Cu -1.29 -1.29 -1.75; Cu -1.39 1.27 -1.70; Cu 1.27 -1.39 -1.70; Cu 0.00 0.00 -3.48"}, "saddle of the hop": {"energy_over_the_lowest_site_eV": 0.743, "place": "0.2 Å from a bridge", "nearest_neighbours_A": "1 Cu at 2.38, 1 Cu at 2.44", "height_over_the_clean_slab's_outermost_atom_A": 1.58, "most_displaced_atom_of_the_slab": "Cu, by 0.39 Å", "adatom's_Bader_charge_e": 0.35, "adatom's_Hirshfeld_moment_muB": 3.37, "cell's_moment_muB": 4.01, "change_in_the_work_function_eV": -0.27, "adatom's_rough_share_of_the_motion_along_the_path": 0.9, "atoms_around_the_adatom_A": "W 0.00 0.00 0.00; Cu 1.25 0.00 -2.03; Cu -1.56 0.00 -1.88; Ge 0.92 -2.38 -1.29; Ge 0.92 2.38 -1.29; Cu -1.55 2.47 -1.64; Cu -1.55 -2.47 -1.64; Cu -0.22 1.30 -3.52; Cu -0.22 -1.30 -3.52; Cu 3.62 0.00 -1.81"}, "saddle of the exchange": {"energy_over_the_lowest_site_eV": 0.19, "nearest_neighbours_A": "1 Ge at 2.41, 2 Cu at 2.43, 1 Cu at 2.57", "height_over_the_clean_slab's_outermost_atom_A": 1.28, "most_displaced_atom_of_the_slab": "Ge, by 0.95 Å, with its neighbours 2 Cu at 2.32, 1 W at 2.41, 1 Cu at 2.53 Å", "adatom's_Bader_charge_e": 0.33, "adatom's_Hirshfeld_moment_muB": 2.54, "cell's_moment_muB": 3.12, "change_in_the_work_function_eV": -0.18, "adatom's_rough_share_of_the_motion_along_the_path": 0.23, "atoms_around_the_adatom_A": "W 0.00 0.00 0.00; Ge 1.60 1.60 -0.85; Cu -1.66 1.06 -1.42; Cu 1.06 -1.66 -1.42; Cu -1.50 -1.50 -1.44; Cu -0.21 -0.21 -3.10; Cu 2.27 -0.24 -3.12; Cu -0.24 2.27 -3.12; Cu 0.89 3.73 -1.40; Cu 3.73 0.89 -1.40; Cu -1.59 3.54 -1.46; Cu 3.54 -1.59 -1.46"}, "end of the exchange": {"energy_over_the_lowest_site_eV": -2.202, "nearest_neighbours_A": "1 Ge at 2.45, 2 Cu at 2.55, 1 Cu at 2.56, 2 Cu at 2.57, 1 Cu at 2.60, 2 Cu at 2.63", "height_over_the_clean_slab's_outermost_atom_A": -0.08, "most_displaced_atom_of_the_slab": "Ge, by 2.34 Å, with its neighbours 1 W at 2.45, 3 Cu at 2.47 Å", "place": "in the place of the atom that it pushed out", "adatom's_Bader_charge_e": 0.47, "adatom's_Hirshfeld_moment_muB": 0.0, "change_in_the_work_function_eV": 0.34, "atoms_around_the_adatom_A": "W 0.00 0.00 0.00; Ge 1.29 1.28 1.65; Cu 0.09 -2.55 -0.03; Cu -2.55 0.09 -0.03; Cu -1.23 -1.23 -1.88; Cu -1.21 1.32 -1.84; Cu 1.32 -1.21 -1.84; Cu 1.31 1.31 -1.83; Cu 2.63 0.04 -0.01; Cu 0.04 2.63 -0.01; Cu -2.39 -2.39 -0.07; Cu -2.43 2.55 -0.08; Cu 2.55 -2.43 -0.08; Cu 0.06 0.05 -3.63; Cu 2.58 2.58 0.00"}, "rearranged structure": {"energy_over_the_lowest_site_eV": -2.543, "nearest_neighbours_A": "1 Ge at 2.47, 1 Ge at 2.51, 1 Cu at 2.56, 1 Cu at 2.57, 1 Cu at 2.58, 1 Cu at 2.61, 2 Cu at 2.64, 1 Cu at 2.70", "height_over_the_clean_slab's_outermost_atom_A": -0.04, "most_displaced_atom_of_the_slab": "Ge, by 4.21 Å, with its neighbours 2 Cu at 2.43, 1 W at 2.47, 1 Cu at 2.48 Å", "adatom's_Bader_charge_e": 0.48, "adatom's_Hirshfeld_moment_muB": 0.0, "change_in_the_work_function_eV": 0.27, "atoms_around_the_adatom_A": "W 0.00 0.00 0.00; Ge -1.43 -1.26 1.56; Ge 2.50 -0.04 0.20; Cu -0.17 2.55 -0.07; Cu 1.14 -1.30 -1.90; Cu 1.16 1.24 -1.94; Cu -1.36 1.22 -1.87; Cu -0.14 -2.63 -0.05; Cu -1.36 -1.29 -1.85; Cu -2.70 -0.01 -0.09; Cu 2.32 2.42 -0.11; Cu 2.35 -2.51 -0.11; Cu -2.64 2.44 -0.13; Cu -0.13 -0.04 -3.68; Cu -2.70 -2.56 -0.05"}}, "in_the_other_searches": {"PBEsol": {"lowest site": {"place": "a fourfold hollow", "nearest_neighbours_A": "1 Ge at 2.39, 2 Cu at 2.43, 1 Cu at 2.44", "size_of_the_adatom's_moment_muB": 1.41}}, "RPBE": {"lowest site": {"place": "a fourfold hollow", "nearest_neighbours_A": "1 Ge at 2.46, 2 Cu at 2.53, 1 Cu at 2.55", "size_of_the_adatom's_moment_muB": 2.51}, "saddle of the easiest hop": {"nearest_neighbours_A": "1 Cu at 2.43, 1 Cu at 2.44, 1 Ge at 2.50, 1 Ge at 2.61", "size_of_the_adatom's_moment_muB": 1.4}}}, "clean_surface": {"work_function_eV": {"r²SCAN+rVV10": 4.62, "PBEsol": 4.6, "RPBE": 4.33}, "top_layer's_d_band_centre_from_the_Fermi_level_eV": {"r²SCAN+rVV10": {"Cu": -2.76}}}, "free_atom": {"moment_muB": {"r²SCAN+rVV10": 6.0, "PBEsol": 6.0, "RPBE": 6.0}, "note": "Each is that method's lowest state, while the real atom has 4 unpaired electrons (by ASE's table)."}, "notes_on_the_results": {"doubts": ["The search met a structure in which the atom has gone beneath the surface, or displaced or reacted with its atoms, and which is 2.54 eV lower in r²SCAN+rVV10, 2.71 eV lower in PBEsol and 2.44 eV lower in RPBE. So any barriers are those of a metastable adatom, and the barrier to that structure, which wasn't calculated, may be lower.", "In r²SCAN+rVV10, PBEsol and RPBE a path between sites that is lower than the hop leads down into a rearranged structure, on the corrected potential. It wasn't counted as a hop, so the atom may well sink or react before it hops, and no rates are given.", "The separate search in RPBE gave a lower barrier for hopping in the easiest direction. Its saddle isn't quite r²SCAN+rVV10's, so the difference may be a missed path's, and not the functional's.", "The separate search in PBEsol gave a lower barrier for exchange with a surface atom. Its saddle isn't quite r²SCAN+rVV10's, so the difference may be a missed path's, and not the functional's.", "The methods give the adatom unlike spins at its lowest site, with 3.2 μB in r²SCAN+rVV10, 1.4 μB in PBEsol and 2.5 μB in RPBE."]}, "run_times": ["r²SCAN+rVV10 relaxation of a bulk metal in the DFT code (1 atoms): 8 s on 8 vCPUs (AMD EPYC).", "r²SCAN+rVV10 relaxation of a clean slab (80 atoms): 363 s on 16 vCPUs (AMD EPYC).", "search for sites and paths on the learned potential PET-MAD-S v1.6.0 (81 atoms): 335 s on 8 vCPUs (Intel Xeon).", "r²SCAN+rVV10 single points that steer the search in the DFT code, 9 runs (81 atoms): 110 to 738 s each on 16 vCPUs (AMD EPYC, AMD EPYC 9755, Intel Xeon, Intel Xeon 6975P-C).", "search for sites and paths on the learned potential PET-OMat-S v1.0.0, corrected to the DFT points so far, 12 runs (81 atoms): 208 to 662 s each on 8 vCPUs (AMD EPYC).", "r²SCAN+rVV10 points that settle a minimum, and its search for lower states, in the DFT code, 3 runs (81 atoms): 470 to 2,129 s each on 16 vCPUs (AMD EPYC, Intel Xeon).", "r²SCAN+rVV10 points that settle a saddle, and its search for lower states, in the DFT code, 4 runs (81 atoms): 561 to 1,211 s each on 16 vCPUs (AMD EPYC, Intel Xeon).", "r²SCAN+rVV10 single point of a clean slab, with the search for lower states, in the DFT code (80 atoms): 749 s on 16 vCPUs (AMD EPYC).", "r²SCAN+rVV10 states of a free atom in the DFT code (1 atoms): 31 s on 8 vCPUs (AMD EPYC).", "r²SCAN+rVV10 single points for the adatom's vibrations in the DFT code, 2 runs (81 atoms): 913 to 1,123 s each on 16 vCPUs (AMD EPYC 9755, Intel Xeon).", "PBEsol relaxation of a bulk metal in the DFT code (1 atoms): 7 s on 8 vCPUs (AMD EPYC).", "PBEsol relaxation of a clean slab, 2 runs (80 atoms): 35 to 399 s each on 16 vCPUs (AMD EPYC).", "PBEsol single point of a clean slab, with the search for lower states, in the DFT code (80 atoms): 323 s on 16 vCPUs (AMD EPYC).", "PBEsol states of a free atom in the DFT code (1 atoms): 13 s on 8 vCPUs (AMD EPYC).", "PBEsol points that settle a minimum, and its search for lower states, in the DFT code, 3 runs (81 atoms): 283 to 479 s each on 16 vCPUs (AMD EPYC, Intel Xeon).", "PBEsol points that settle a saddle, and its search for lower states, in the DFT code, 5 runs (81 atoms): 345 to 946 s each on 16 vCPUs (AMD EPYC, Intel Xeon).", "PBEsol single points that steer the search in the DFT code, 5 runs (81 atoms): 118 to 222 s each on 16 vCPUs (AMD EPYC 9755, Intel Xeon 6975P-C).", "RPBE relaxation of a bulk metal in the DFT code (1 atoms): 6 s on 8 vCPUs (AMD EPYC).", "RPBE relaxation of a clean slab, 2 runs (80 atoms): 27 to 461 s each on 16 vCPUs (AMD EPYC).", "RPBE single point of a clean slab, with the search for lower states, in the DFT code (80 atoms): 361 s on 16 vCPUs (AMD EPYC).", "RPBE states of a free atom in the DFT code (1 atoms): 13 s on 8 vCPUs (AMD EPYC).", "RPBE points that settle a minimum, and its search for lower states, in the DFT code, 3 runs (81 atoms): 483 to 539 s each on 16 vCPUs (AMD EPYC, Intel Xeon).", "RPBE points that settle a saddle, and its search for lower states, in the DFT code, 8 runs (81 atoms): 191 to 1,230 s each on 16 vCPUs (AMD EPYC, Intel Xeon).", "RPBE single points that steer the search in the DFT code, 5 runs (81 atoms): 105 to 424 s each on 16 vCPUs (AMD EPYC, AMD EPYC 9755, Intel Xeon)."]}